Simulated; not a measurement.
{"series": "on several surfaces: first SiH₃Cl dissociates at its bond to Cl; and in this step the two parts join again and leave", "what_changes": "the surface", "about": "These values are gathered from the members' own records, and the series may have further members that aren't given here. A pair of members is compared in the methods that have both. The methods disagree on it if two put it in opposite orders, each by more than any stated margin, and it's otherwise too close to tell if one is within that margin. Signs are counted likewise. A percentage is null where the mean size is within the margin. Agreement between methods doesn't show that they're right.", "quantities": [{"quantity": "the barrier from the lowest earlier minimum on the surface to the saddle, in eV"}, {"quantity": "the largest rise on the whole way from the reactants to the products, any desorption included, in eV", "methods_and_checks": [{"for": ["bare Al(111)", "bare Cu(111)", "bare Mo(110)", "bare Ru(0001)", "bare Ta(110)", "bare W(110)"], "about": "Plane-wave PAW DFT on slabs in the DFT code, with no zero-point terms. A learned potential proposed the structures, r²SCAN+rVV10 converged them, and any other method is a single point on those. This sort of step hasn't been checked against measurements. Where 17 of our saddles' energies from the gas were set against experiments, mostly for small molecules on silicon and metals, r²SCAN+rVV10 was off by 0.38 eV on average (70% of their mean size), and too low in 16. On the same structures the error was 0.30 eV (55%) in rev-vdW-DF2, 0.28 eV (51%) in RPBE. RPBE has no dispersion term, so can put a state that dispersion binds, as it does a large adsorbed molecule, far too high. The methods' agreement is therefore also counted without it."}, {"for": ["bare Co(0001)"], "about": "Plane-wave PAW DFT on slabs in the DFT code, with no zero-point terms. A learned potential proposed the structures, r²SCAN+rVV10 converged them, and any other method is a single point on those. This sort of step hasn't been checked against measurements. Where 17 of our saddles' energies from the gas were set against experiments, mostly for small molecules on silicon and metals, r²SCAN+rVV10 was off by 0.38 eV on average (70% of their mean size), and too low in 16. On the same structures the error was 0.30 eV (55%) in rev-vdW-DF2, 0.28 eV (51%) in RPBE. The methods' agreement is therefore also counted without them."}], "members": [{"member": "bare Al(111)", "note": "Its own record lists a doubt. The program warned of one of its states in rev-vdW-DF2.", "r²SCAN+rVV10": 1.15, "rev-vdW-DF2": 1.11, "RPBE": 1.15}, {"member": "bare Co(0001)", "note": "No path was found."}, {"member": "bare Cu(111)", "note": "Its own record lists a doubt. On a finer k-mesh, r²SCAN+rVV10 gives 1.37 eV. No saddle was sought for its molecule's release from the metal.", "r²SCAN+rVV10": 1.35, "rev-vdW-DF2": 0.89, "RPBE": 0.91}, {"member": "bare Mo(110)", "note": "No path was found."}, {"member": "bare Ru(0001)", "note": "Its own record lists a doubt. No saddle was sought for its molecule's release from the metal.", "r²SCAN+rVV10": 4.2, "rev-vdW-DF2": 3.71, "RPBE": 2.51}, {"member": "bare Ta(110)", "note": "No saddle was found. Its own record lists a doubt.", "r²SCAN+rVV10": 4.18, "rev-vdW-DF2": 3.52, "RPBE": 2.73}, {"member": "bare W(110)", "note": "No path was found."}], "agreement": {"margin": 0.03, "all methods but RPBE": {"on_each_member's_sign": {"agree": 4, "disagree": 0}, "on_each_pair's_order": {"agree": 4, "disagree": 1, "too_close_to_tell": 1}}, "all methods": {"on_each_member's_sign": {"agree": 4, "disagree": 0}, "on_each_pair's_order": {"agree": 4, "disagree": 2}}, "rev-vdW-DF2 against r²SCAN+rVV10": {"on_each_member's_sign": {"agree": 4, "disagree": 0}, "on_each_pair's_order": {"agree": 4, "disagree": 1, "too_close_to_tell": 1}, "mean_difference": -0.412, "mean_absolute_difference_as_percent_of_the_mean_size": 15.2, "mean_absolute_difference_in_changes_between_members_as_percent_of_their_mean_size": 15.8}, "RPBE against r²SCAN+rVV10": {"on_each_member's_sign": {"agree": 4, "disagree": 0}, "on_each_pair's_order": {"agree": 4, "disagree": 1, "too_close_to_tell": 1}, "mean_difference": -0.895, "mean_absolute_difference_as_percent_of_the_mean_size": 32.9, "mean_absolute_difference_in_changes_between_members_as_percent_of_their_mean_size": 50.8}}}, {"quantity": "the reaction energy, in eV", "methods_and_checks": [{"for": ["bare Al(111)", "bare Cu(111)", "bare Mo(110)", "bare Ru(0001)", "bare Ta(110)", "bare W(110)"], "about": "Plane-wave PAW DFT on slabs in the DFT code, with no zero-point terms. A learned potential proposed the structures, r²SCAN+rVV10 converged them, and any other method is a single point on those. This sort of step hasn't been checked against measurements. Where 17 of our saddles' energies from the gas were set against experiments, mostly for small molecules on silicon and metals, r²SCAN+rVV10 was off by 0.38 eV on average (70% of their mean size), and too low in 16. On the same structures the error was 0.30 eV (55%) in rev-vdW-DF2, 0.28 eV (51%) in RPBE. RPBE has no dispersion term, so can put a state that dispersion binds, as it does a large adsorbed molecule, far too high. The methods' agreement is therefore also counted without it."}, {"for": ["bare Co(0001)"], "about": "Plane-wave PAW DFT on slabs in the DFT code, with no zero-point terms. A learned potential proposed the structures, r²SCAN+rVV10 converged them, and any other method is a single point on those. This sort of step hasn't been checked against measurements. Where 17 of our saddles' energies from the gas were set against experiments, mostly for small molecules on silicon and metals, r²SCAN+rVV10 was off by 0.38 eV on average (70% of their mean size), and too low in 16. On the same structures the error was 0.30 eV (55%) in rev-vdW-DF2, 0.28 eV (51%) in RPBE. The methods' agreement is therefore also counted without them."}], "members": [{"member": "bare Al(111)", "note": "Its own record lists a doubt.", "r²SCAN+rVV10": 0.66, "rev-vdW-DF2": 0.75, "RPBE": 0.17}, {"member": "bare Co(0001)", "r²SCAN+rVV10": 2.59, "rev-vdW-DF2": 2.34, "RPBE": 1.2}, {"member": "bare Cu(111)", "note": "Its own record lists a doubt. On a finer k-mesh, r²SCAN+rVV10 gives 1.37 eV. No saddle was sought for its molecule's release from the metal.", "r²SCAN+rVV10": 1.35, "rev-vdW-DF2": 0.84, "RPBE": -0.1}, {"member": "bare Mo(110)", "note": "On a finer k-mesh, r²SCAN+rVV10 gives 3.95 eV.", "r²SCAN+rVV10": 3.93, "rev-vdW-DF2": 3.53, "RPBE": 2.57}, {"member": "bare Ru(0001)", "note": "Its own record lists a doubt. No saddle was sought for its molecule's release from the metal.", "r²SCAN+rVV10": 4.03, "rev-vdW-DF2": 3.51, "RPBE": 2.35}, {"member": "bare Ta(110)", "note": "Its own record lists a doubt.", "r²SCAN+rVV10": 4.18, "rev-vdW-DF2": 3.52, "RPBE": 2.73}, {"member": "bare W(110)", "r²SCAN+rVV10": 4.06, "rev-vdW-DF2": 3.55, "RPBE": 2.58}], "agreement": {"margin": 0.03, "rev-vdW-DF2 against r²SCAN+rVV10": {"on_each_member's_sign": {"agree": 7, "disagree": 0}, "on_each_pair's_order": {"agree": 15, "disagree": 0, "too_close_to_tell": 6}, "mean_difference": -0.394, "mean_absolute_difference_as_percent_of_the_mean_size": 14.1, "mean_absolute_difference_in_changes_between_members_as_percent_of_their_mean_size": 16.6}, "RPBE against r²SCAN+rVV10": {"on_each_member's_sign": {"agree": 6, "disagree": 1}, "on_each_pair's_order": {"agree": 17, "disagree": 2, "too_close_to_tell": 2}, "mean_difference": -1.33, "mean_absolute_difference_as_percent_of_the_mean_size": 44.7, "mean_absolute_difference_in_changes_between_members_as_percent_of_their_mean_size": 22.2}}}]}